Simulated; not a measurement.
{"formula": "Mg2FeCoGe2", "space_group": "Ibam", "property": "electric field gradients and quadrupole couplings", "method": {"name": "r²SCAN", "program": "dft", "known_error": "In our tests on 74 crystals, none a known magnet or with a U, 83 quadrupole couplings lay typically 10% from the measured ones, but small ones can be far off, and in four salts with nearly degenerate d orbitals Fe's Mössbauer splittings were mostly 1.6 to 3 times too large."}, "notes": ["The gradients are for atoms at rest. Vzz is the tensor's principal value of largest size. A coupling is the size of eQVzz/h, for the isotope's tabulated quadrupole moment Q (Stone, IAEA, INDC(NDS)-0833, 2021).", "The gradients are those of the magnetic state, whose order, uneven filling of the orbitals or slight distortion can give a site a gradient or an asymmetry that the structure's symmetry forbids. Where it makes a site's atoms differ, the largest is given. An NQR line leaves out the hyperfine field of that order, which would split it.", "The remaining notes are on the crystal's structure and ground state.", "r²SCAN puts the magnetic metals Cr, Fe and Co too low in energy beside many of their compounds, so one that has been made can seem unstable, most of all where that element is among its competing phases.", "r²SCAN can give a metal moments that are too large, or that the real one lacks, and can choose the wrong order."], "caution": "Some of these results are doubtful; see the notes after them.", "structure": {"cell": {"a": 5.611, "b": 12.496, "c": 5.466}, "sites": [["Mg", "8j", 0.247, 0.3376, 0], ["Fe", "4a", 0, 0, 0.25], ["Co", "4b", 0.5, 0, 0.25], ["Ge", "8j", 0.2524, 0.1167, 0]], "relaxed_in": "r²SCAN", "starting_structure": "a calculated one from the Alexandria database"}, "values": {"sites": {"Mg": {"Vzz_1e21_V_per_m2": -1.03, "asymmetry": 0.3, "isotope": "25Mg", "quadrupole_coupling_size_MHz": 4.96, "highest_NQR_line_MHz": 1.46}, "Fe": {"Vzz_1e21_V_per_m2": -1.6, "asymmetry": 0.57}, "Co": {"Vzz_1e21_V_per_m2": 2.32, "asymmetry": 0.74, "Vzz_axis": "along b", "isotope": "59Co", "quadrupole_coupling_size_MHz": 23.5, "highest_NQR_line_MHz": 4.75}, "Ge": {"Vzz_1e21_V_per_m2": -2.41, "asymmetry": 0.94, "isotope": "73Ge", "quadrupole_coupling_size_MHz": 11.4, "highest_NQR_line_MHz": 1.76}}}, "ground_state": {"method": "r²SCAN", "program": "dft", "energy_above_hull_meV_per_atom": 80, "magnetic_order": "ferrimagnetic"}, "notes_on_the_results": {"notes": ["By Löwdin's projections, Co's d orbitals hold 7.92 electrons, and dxy + dx²−y² − (dxz + dyz)/2 − dz² is −0.01, with z along the axis of Vzz. These counts move charge from anions to cations, so they compare only between sites with like neighbours, and to about 0.03 electron. A positive imbalance makes Vzz more positive, but uneven p orbitals, which aren't counted, often outweigh it.", "At Mg, Fe and Ge, a coarser mesh of k-points may change the gradient by up to a quarter, or by 0.04 × 10²¹ V/m² where it is small.", "Where the asymmetry is near 1, Vzz's sign and axis say little."]}, "run_times": {"this_property": ["r²SCAN single point with electric field gradients, 2 runs (12 atoms, spin-polarised): 46 s (480 k-points) and 49 s (1,024 k-points) on 16 vCPUs (AMD EPYC).", "r²SCAN single point (12 atoms, 480 k-points, spin-polarised): 59 s on 16 vCPUs (AMD EPYC).", "Together these used 41 vCPU-minutes."]}}